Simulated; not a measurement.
{"formula": "Cu2GeTe2Se", "space_group": "Imm2", "property": "band gap", "method": {"name": "HSE06, without phonons or spin–orbit coupling, but for the values that name the coupling", "program": "dft", "known_error": "In our tests HSE06 closed several narrow gaps, of up to 0.3 eV, and an optical one of 0.75 eV. A zero can also be false where the real crystal has a lower symmetry."}, "notes": ["The calculation keeps the crystal's symmetry, so it could miss a gap that needs orbitals or charges to order, or atoms to pair.", "The remaining notes are on the crystal's structure and ground state.", "r²SCAN+rVV10 puts Cu's and Ag's filled d levels too high, so such a compound's gap is typically 0.6 to 1.1 eV too narrow, and can close."], "values": {"band_gap_eV": 0.0, "band_gap_with_spin_orbit_eV": 0.0}, "structure": {"cell": {"a": 4.221, "b": 12.36, "c": 5.664}, "sites": [["Cu", "4d", 0, 0.3411, 0], ["Ge", "2a", 0, 0, 0.013], ["Te", "4d", 0, 0.1711, 0.7449], ["Se", "2b", 0, 0.5, 0.7599]], "relaxed_in": "r²SCAN+rVV10", "starting_structure": "a calculated one from the Open Quantum Materials Database"}, "ground_state": {"method": "r²SCAN+rVV10", "program": "dft", "energy_above_hull_meV_per_atom": 30, "band_gap_eV": 0.0, "band_gap_with_spin_orbit_eV": 0.0, "magnetic_order": "none"}, "notes_on_the_results": {"notes": ["The valence and conduction bands overlap, by at least 0.47 eV.", "When HSE06 is made self-consistent with spin–orbit coupling, any gap is still under 0.05 eV."]}, "run_times": {"this_property": ["HSE06 single point with band energies (6 atoms, 135 k-points, bands at 11 k-points): 5.6 min on 16 vCPUs (Intel Xeon).", "HSE06 single point (6 atoms, 135 k-points): 35 s on 16 vCPUs (AMD EPYC).", "HSE06+SOC single point with band energies (6 atoms, 135 k-points, bands at 3 k-points): 7.4 min on 16 vCPUs (AMD EPYC).", "Together these used 3.6 vCPU-hours."]}}